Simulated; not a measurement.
{"formula": "Sc5TiPt6", "space_group": "Immm", "property": "Bader charges", "method": {"name": "r²SCAN, with Bader's analysis of the density", "program": "our DFT code", "known_error": "In our tests on over 100 crystals, our DFT code's and VASP's mean charges of an element differed by 0.01 e in the median, and by about 0.3 e at most, in perchlorates, where our DFT code's match a calculation with all the electrons."}, "notes": ["Sites are numbered by element in the order of the structure's list, and are given only where an element's atoms differ by 0.05 e or more.", "A Bader charge is not an oxidation state: in a salt it's usually smaller, and in an alloy it also counts how the atoms share the space.", "Our own script averages the atoms' charges, and gives any maximum of the density on a bond between two like atoms of a non-metal or metalloid to those atoms.", "Electrons between the atoms, as in an electride, count as an atom's unless the density has a maximum there.", "The values leave out spin–orbit coupling."], "values": {"mean_charges_e": {"Sc": 1.68, "Ti": 1.62, "Pt": -1.67}, "charges_of_unlike_sites_e": {"Pt1": -1.56, "Pt2": -1.72}, "mean_basin_volumes_Å3": {"Sc": 10.2, "Ti": 9.2, "Pt": 24.9}}, "structure": {"cell": {"a": 4.589, "b": 6.533, "c": 14.001}, "sites": [["Sc", "2a", 0, 0, 0], ["Sc", "4i", 0, 0, 0.328], ["Sc", "4j", 0.5, 0, 0.1656], ["Ti", "2d", 0.5, 0, 0.5], ["Pt", "4h", 0, 0.2307, 0.5], ["Pt", "8l", 0, 0.2613, 0.1542]], "relaxed_in": "r²SCAN", "starting_structure": "a calculated one from the Alexandria database"}, "ground_state": {"method": "r²SCAN", "program": "our DFT code", "energy_above_hull_meV_per_atom": 50, "magnetic_order": "none"}, "run_times": {"this_property": ["Our DFT code, r²SCAN single point with Bader charges (12 atoms, 480 k-points): 23 s on 16 vCPUs (Intel Xeon)."]}}